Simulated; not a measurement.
{"formula": "V6O11", "space_group": "Cmcm", "property": "orbital make-up of the electronic states", "method": {"name": "r²SCAN+U (U = 1 eV on V), with Löwdin's projections of the states", "program": "our DFT code", "known_error": "In our tests on eleven compounds of Cr to Ni, VASP's U, which acts on other orbitals than our DFT code's, gave the d states 1 to 9 points more of the valence edge, in one made the lowest empty state another band's, and moved the d states' centre up by up to 0.4 eV and the anion's p down by up to 0.6 in the five where those were compared, while another choice of orbitals often changes a share by 10 to 60% of itself."}, "notes": ["Our DFT code projects the states on free atoms' orbitals, made orthogonal by Löwdin's method, and our own script averages over energy, so counts and shares are approximate.", "A shell's centre is the mean energy of the middle 80% of its filled states, over all its element's atoms, and its marks are the means around their 10% and 90% points. Its count includes its share of the bonds, so a formally empty shell has one too.", "What a shell has below the lowest energy that is counted, as in the 2s bands of N, O and F, is left out, so its count can be short.", "Energies are from the Fermi level, and states are counted down to −12 eV. A shell may have gaps between its marks, so its centre is a mean and needn't be a level. Weight in a distant band can pull a mark far out, and the centre too.", "The U lowers the filled states of the shell that it acts on and raises the empty ones, so these figures depend on its size.", "Densities of states are of both spins, and are converged to about 5%, except beside narrow peaks and in dips. Those at the Fermi level are averaged over about 0.1 eV, so beside a steep edge they take in its tail.", "The rest of the states lies in shells that aren't named, such as most elements' outer s, or in no orbital, as between the atoms. Most metals' empty p shells aren't projected on, so their neighbours' counts and shares take in part of that weight.", "The remaining notes are on the crystal's structure and ground state.", "r²SCAN+U can choose the wrong magnetic order, or give one to a crystal that really has none."], "caution": "The crystal's structure or ground state is in some doubt; see the notes after the results.", "values": {"filled_shells": {"V 3d": {"electrons_per_atom": 3.0, "centre_eV": -3.71, "lower_mark_eV": -6.6, "upper_mark_eV": -0.5}, "O 2p": {"electrons_per_atom": 4.9, "centre_eV": -4.67, "lower_mark_eV": -6.6, "upper_mark_eV": -2.6}}, "states_at_the_fermi_level_per_eV_per_atom": 0.029, "mean_states_per_eV_per_atom_in_ranges_from_the_fermi_level": {"−1.5 to 0 eV": 0.29, "−0.3 to 0 eV": 0.21, "0 to 0.3 eV": 0.1, "0 to 1.5 eV": 0.41}, "shares_at_the_fermi_level_percent": {"V 3d": 79, "O 2p": 19, "the rest": 2}, "states_at_the_fermi_level_per_eV_per_atom_of_its_element": {"V 3d": 0.065, "O 2p": 0.009}}, "structure": {"cell": {"a": 5.66, "b": 10.011, "c": 13.162}, "sites": [["V", "4a", 0, 0, 0], ["V", "4c", 0, 0.1694, 0.25], ["V", "8d", 0.25, 0.25, 0], ["V", "8f", 0, 0.5009, 0.1488], ["O", "4c", 0, 0.3396, 0.25], ["O", "8f", 0, 0.1647, 0.0867], ["O", "8f", 0, 0.3264, 0.5762], ["O", "8g", 0.2278, 0.5712, 0.25], ["O", "16h", 0.246, 0.0847, 0.5748]], "relaxed_in": "r²SCAN+U (U = 1 eV on V)", "starting_structure": "a calculated one from the Alexandria database"}, "ground_state": {"method": "r²SCAN+U", "program": "our DFT code", "energy_above_hull_meV_per_atom": 54, "magnetic_order": "ferromagnetic"}, "notes_on_the_results": {"notes": ["Within 1.5 eV of the Fermi level the density of states, per eV and atom and averaged over about 0.1 eV, is highest (0.60) at +1.05 eV. Within 1.5 eV of the Fermi level it is lowest (0.029) at the Fermi level.", "The remaining notes are on the crystal's structure and ground state.", "Another structure of this formula, one from the Materials Project in space group P-1, lies 52 meV per atom below the crystal.", "The electrons with a U may settle in several states, and this is the lowest that a search found in this cell.", "The crystal comes out as a metal with its U, which suits insulators: a U favours moments, and an order of charges or orbitals that would open a gap can be missed."]}, "run_times": {"this_property": ["Our DFT code, r²SCAN+U single point with density of states (34 atoms, 147 k-points, 845-point k-mesh for the density of states, spin-polarised): 3.8 min on 16 vCPUs (AMD EPYC)."]}}